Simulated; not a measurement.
{"formula": "Li4TaNb3O12", "space_group": "R3", "property": "point defect", "of": {"defect": "Li on Ta's site"}, "method": {"name": "r²SCAN supercell at one k-point, searched from several starting structures in PBEsol, corrected for its size, and set against HSE06's band edges, with the energies of the states that are stable or nearly so from a larger supercell of 220 atoms", "program": "VASP 6.6.1, with our DFT code for the band edges and the permittivity, and pydefect 0.10.1 for the correction", "known_error": "This sort of defect wasn't checked systematically, but donors' levels deeper than 0.1 eV were 0.4 eV from measured ones on average, and anion vacancies' 0.6 eV; formation energies were 0.5 eV off for Schottky and Frenkel pairs, nearly all in halides, and a like calculation of neutral oxygen vacancies was 0.8 eV off; those tests had no larger supercell."}, "notes": ["Charges from +2 to −4 were calculated, in a supercell of 80 atoms whose images lie 10.3 Å apart. There, at one mean-value k-point, away from Γ, VASP relaxed 46 defect structures with PBEsol, and then, with r²SCAN, the best at each charge that the defect held. A relaxation stops, often at its first step in the second functional, once it is predicted to gain under 4 meV more in the first or 8 meV in the second, and that gain is counted. One that runs out of steps may have up to 50 meV left. The size correction (after Kumagai and Oba) uses a static permittivity of 26 to 41 by axis.", "The remaining notes are on the crystal's structure and ground state.", "In a wide-gap oxide of Ti, V, Nb, Ta, Mo or W, the gap in r²SCAN is typically 0 to 15% below the measured edge of absorption, by our tests."], "structure": {"cell": {"a": 5.137, "c": 27.725}, "sites": [["Li", "3a", 0, 0, 0], ["Li", "3a", 0, 0, 0.248], ["Li", "3a", 0, 0, 0.4984], ["Li", "3a", 0, 0, 0.7486], ["Ta", "3a", 0, 0, 0.3573], ["Nb", "3a", 0, 0, 0.1076], ["Nb", "3a", 0, 0, 0.6077], ["Nb", "3a", 0, 0, 0.8577], ["O", "9b", 0.0099, 0.3783, 0.4732], ["O", "9b", 0.0105, 0.6318, 0.723], ["O", "9b", 0.0101, 0.6316, 0.2232], ["O", "9b", 0.0108, 0.3799, 0.9732]], "relaxed_in": "r²SCAN", "starting_structure": "an ordered model of a disordered alloy, made by putting other elements into a structure from the Materials Project or the Crystallography Open Database and relaxing it with the learned potential PET-OMat"}, "values": {"host_band_gap_eV": 5.03, "stable_charges": [1, 0, -4], "transition_levels": [{"charges": "+1/0", "above_valence_band_eV": 1.8, "below_conduction_band_eV": 3.24}, {"charges": "0/-4", "above_valence_band_eV": 2.05, "below_conduction_band_eV": 2.99}], "formation_energy_with_fermi_level_at_valence_band_top_eV": {"+2": 3.38, "+1": 3.22, "0": 5.02, "-1": 7.17, "-2": 9.75, "-3": 11.7, "-4": 13.2}, "formation_energy_with_fermi_level_in_mid_gap_eV": 3.13, "growth_for_these_energies": {"favours_the_defect": "most", "chemical_potentials_from_elements_at_0_K_eV": {"Li": -2.97, "Ta": -8.46}, "in_equilibrium_with": ["O₂ gas at 1000 K and 1 bar", "solid LiNbO₃ from the Materials Project", "solid Li₃NbO₄ from the Materials Project"]}, "opposite_growth": {"chemical_potentials_from_elements_at_0_K_eV": {"Li": -2.01, "Ta": -2.06}, "in_equilibrium_with": ["solid LiTaO₃ from the Materials Project", "solid LiNb₃O₈ from the Materials Project", "solid LiNbO₂ from the Materials Project"], "adds_to_formation_energy_eV": 5.45}, "unpaired_electrons": {"+1": 1, "0": 0, "-4": 0}}, "ground_state": {"method": "r²SCAN", "program": "our DFT code", "energy_above_hull_meV_per_atom": 1, "magnetic_order": "none"}, "notes_on_the_results": {"notes": ["Aligned by the mean electrostatic potential, HSE06's valence-band top lies 0.72 eV below r²SCAN's, and its conduction-band bottom 0.37 eV above r²SCAN's, whose gap is 3.94 eV with the supercell's settings. These values leave out spin–orbit coupling, which narrows the ground state's gap by 0.05 eV. Unless it is said below, a deep level stays put while those edges move, so its depth changes by that edge's shift.", "With r²SCAN, VASP also relaxed the states that are stable or nearly so in a larger supercell, of 220 atoms whose images lie 13.6 Å apart, and corrected them likewise. That changed their energies by +0.27 eV at +2, +0.04 eV at +1, −0.03 eV at 0, −0.05 eV at −1, +0.04 eV at −2, −0.11 eV at −3 and +0.21 eV at −4. The results include those changes, while the structures, the relaxation that follows a capture and any other state's energy are the first cell's. Counting from the valence-band top, the first cell alone gave (+2/+1) at 0.07 eV; (+1/0) at 1.86 eV; (0/−4) at 1.99 eV. A still larger cell might move the formation energy by up to as much again, either way.", "The level (0/−4) takes more than one electron at once (negative U), and there the charge −1 lies 0.10 eV higher, −2 lies 0.65 eV higher and −3 lies 0.54 eV higher.", "At a charge of −4, it has 6 O at 2.07 to 2.10 Å and 1 Li at 2.44 Å, where Ta had 6 O at 1.89 to 2.11 Å, and one Li atom has moved 1.7 Å towards the defect's site. At a charge of 0, it has 6 O at 1.88 to 2.10 Å, where Ta had 6 O at 1.89 to 2.11 Å, and lies 0.5 Å off the site, and one O atom has moved 1.8 Å off its site. At a charge of +1, with one unpaired electron and 91% of the atoms' spin on three O, it has 5 O at 1.82 to 2.13 Å, where Ta had 6 O at 1.89 to 2.11 Å (of which 1 O is now 2.23 Å away), and lies 0.7 Å off the site, and one O atom has moved 1.8 Å off its site.", "At a charge of +2 it or the atoms near it can rearrange, but the best such structure that was found misses being stable by 0.16 eV where it comes nearest: it has 5 O at 1.76 to 2.12 Å, where Ta had 6 O at 1.89 to 2.11 Å (of which 1 O is now 2.61 Å away), and lies 0.9 Å off the site, and one O atom has moved 1.6 Å off its site.", "These energies put the crystal 1 meV per atom above its competing phases of other formulas, which is within the functional's error, so it is taken as level with them, which narrows the chemical potentials' range or fixes them.", "At a charge of 0 the defect can capture an electron from the conduction-band bottom, which frees 2.88 eV. Its luminescence isn't settled, since with the atoms held the charge of −1 didn't stay on the defect, so these numbers are only for information. The atoms then move, by 7.5 amu^½ Å in mass-weighted distance, and give 2.69 eV to phonons, so the emission peaks at 0.19 eV. Of that relaxation, 0.22 eV is the correction for the cell's size, mostly for the ions' polarisation beyond it. The motion and its forces are only those within the cell. By the forces that set off that motion, the phonons' mean energy is 12 meV, and so the Huang–Rhys factor is 231. That makes the band 0.42 eV wide at half its height in the cold, and 0.89 eV at 300 K. The two states' parabolas cross 0.00 eV up, which is the classical barrier to capture without light. Any error in HSE06's gap passes into these energies. This capture is at the level (0/−1), 2.15 eV above the valence-band top and 2.88 eV below the conduction-band bottom. That isn't among the levels above, since the state at a charge of −1 misses being stable by 0.10 eV where it comes nearest. In that state, with one unpaired electron and 93% of the atoms' spin on two O, it has 5 O at 1.90 to 2.01 Å, where Ta had 6 O at 1.89 to 2.11 Å (of which 1 O is now 2.43 Å away), and lies 0.5 Å off the site, and one O atom has moved 0.9 Å off its site.", "O₂ is taken as no richer than at 1000 K and 1 bar, and all else is at 0 K. With the Fermi level less than 1.73 eV below the conduction-band bottom its energy is below zero, so it would form until it had pushed the Fermi level back.", "This Li has no valence electron left to give once the defect's charge is −4, so at 0 the further holes are on the host's atoms, some of which may have formed a new bond. Only the nearest neighbours are listed, so longer bonds may be left out. In such a compound of Nb and Ta, HSE06's gap may be too wide as well as too narrow, and the levels' depths err with it. The edges' error also passes into the formation energies of charged states, and of those with a shallow or localised carrier."]}, "run_times": {"this_property": ["Our DFT code, r²SCAN single point (20 atoms, 49 k-points): 5 s on 4 vCPUs (AMD EPYC 9R45).", "Our DFT code, HSE06 single point with band energies (20 atoms, 32 k-points, bands at 6 k-points): 65 s on 16 vCPUs (AMD EPYC).", "Our DFT code, r²SCAN single point with band energies (20 atoms, 108 k-points, bands at 4 k-points): 17 s on 4 vCPUs (AMD EPYC).", "Our DFT code, r²SCAN DFPT Γ-point phonons, permittivity and Born charges with their ground state (20 atoms, 49 k-points, further k-points of its own for the field's response): 37 s on 16 vCPUs (AMD EPYC).", "pydefect, finite-size charge corrections, 55 runs: 2 to 4 s each on 4 vCPUs, summing to 2.2 min.", "Its runs, timed or not, include those on the perfect crystal, and any on an element, but not those behind its hull of competing phases."]}}